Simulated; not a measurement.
{"formula": "Sr3Co2O6", "space_group": "C2/c", "property": "a calculation that gave no result", "of": {"calculation": "the dielectric response"}, "method": {"name": "the dielectric response, for the crystal as relaxed in r²SCAN+U (U = 2.3 eV on Co)", "program": "dft"}, "notes": ["Perturbation theory here doesn't take r²SCAN+U with spin. So this calculation moves atoms for the vibrations and the Born charges, and takes the electronic permittivity from HSE06, or failing that from PBEsol. It also repeats the whole in PBEsol, for comparison.", "The remaining notes are on the crystal's structure and ground state.", "In our tests on oxides, the gap in r²SCAN with a U missed measured ones by 0.5 eV on average, and was about as often too wide as too narrow.", "r²SCAN+U can choose the wrong magnetic order, or give one to a crystal that really has none.", "With a U, an order of the d orbitals can distort a crystal far more than it really does."], "structure": {"cell": {"a": 9.001, "b": 9.531, "c": 6.512, "beta": 95.2}, "sites": [["Sr", "4e", 0, 0.1171, 0.25], ["Sr", "8f", 0.1872, 0.4331, 0.3802], ["Co", "4c", 0.25, 0.25, 0], ["Co", "4e", 0, 0.7448, 0.25], ["O", "8f", 0.0609, 0.3431, 0.0254], ["O", "8f", 0.1255, 0.0937, 0.9061], ["O", "8f", 0.2225, 0.3124, 0.7173]], "relaxed_in": "r²SCAN+U (U = 2.3 eV on Co)", "starting_structure": "a calculated one from the Materials Project"}, "ground_state": {"method": "r²SCAN+U", "program": "dft", "energy_above_hull_meV_per_atom": 0, "magnetic_order": "antiferromagnetic", "kind_of_order_is_decided_in_this_method": false}, "notes_on_the_results": {"notes": ["It was stopped before it finished.", "The remaining notes are on the crystal's structure and ground state.", "The crystal's relaxation began in space group R-3c with 22 atoms in the primitive cell, and didn't keep that symmetry."]}, "run_times": {"this_calculation": ["r²SCAN+U finite-difference Γ-point phonons with their ground state, unfinished (44 atoms, 32 k-points, spin-polarised): 6.2 h on 16 vCPUs (AMD EPYC)."]}}